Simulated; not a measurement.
{"formula": "Na3Bi2CrSe6", "space_group": "C2/m", "property": "band gap", "method": {"name": "HSE06, without phonons or spin–orbit coupling, but for the values that name the coupling", "program": "dft", "known_error": "In our tests on 44 magnetic insulators of 3d metals, HSE06 missed the measured gap, mostly an edge of absorption, by 0.7 eV on average, and was usually too wide."}, "notes": ["The least direct gap is taken within one spin.", "HSE06's band edges were sought on its k-mesh, at points where the ground state's bands lie at or near their edges, and where its own levels pointed to a narrower gap. So a place that symmetry doesn't fix is usually taken from those bands, and is only rough.", "HSE06 can open a false gap in a magnetic chalcogenide, pnictide or intermetallic compound of V, Cr, Fe, Co or Ni that is really a metal, or make a real gap far too wide: in one of our tests three times the measured one.", "That is with the moments along c, and is only an estimate, since a magnet's band edges may be other states in the two methods.", "Coordinates of k are in the reciprocal axes of the conventional cell.", "The remaining notes are on the crystal's structure and ground state.", "r²SCAN+rVV10 can choose the wrong magnetic order, or give one to a crystal that really has none."], "structure": {"cell": {"a": 7.022, "b": 12.175, "c": 7.274, "beta": 109.05}, "sites": [["Na", "2a", 0, 0, 0], ["Na", "4g", 0, 0.3234, 0], ["Bi", "4h", 0, 0.165, 0.5], ["Cr", "2d", 0, 0.5, 0.5], ["Se", "4i", 0.2786, 0, 0.7268], ["Se", "8j", 0.2257, 0.3503, 0.7272]], "relaxed_in": "r²SCAN+rVV10", "starting_structure": "a calculated one from the Alexandria database"}, "values": {"band_gap_eV": 1.44, "gap_type": "indirect", "valence_top_at": "zone-boundary point k = (0, 1, 0)", "conduction_bottom_at": "near k = (0, 0.65, 0.5)", "least_direct_gap_eV": 1.5, "least_direct_gap_at": "zone-boundary point k = (0.5, 0.5, 0)", "band_gap_with_spin_orbit_eV": 1.35}, "ground_state": {"method": "r²SCAN+rVV10", "program": "dft", "energy_above_hull_meV_per_atom": 37, "band_gap_eV": 1.04, "band_gap_with_spin_orbit_eV": 0.95, "magnetic_order": "ferromagnetic"}, "notes_on_the_results": {"notes": ["Both edges belong to the majority spin.", "The gap with spin–orbit coupling is HSE06's, less the 0.09 eV that the coupling takes from the gap in r²SCAN+rVV10 on this structure."]}, "run_times": {"this_property": ["HSE06 single point with band energies, 2 runs (12 atoms, 3×3×3 k-mesh, bands at 12 k-points, spin-polarised): 83 to 89 s each on 16 vCPUs (Intel Xeon).", "PBEsol+U single point, 6 runs (12 atoms, 8 k-points, spin-polarised): 7 to 11 s each on 4 vCPUs (Intel Xeon), summing to 56 s.", "PBEsol+U search for the lowest filling of the orbitals (12 atoms, 8 k-points, spin-polarised, light settings): 10 s on 4 vCPUs (Intel Xeon).", "Together these used 50 vCPU-minutes."]}}